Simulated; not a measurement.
{"formula": "Cs3Sb2Br3Cl6", "space_group": "P-3m1", "property": "spin–orbit splittings at the band edges", "method": {"name": "r²SCAN with spin–orbit coupling", "program": "dft", "known_error": "In our tests on 11 semiconductors with no atom heavier than tellurium, r²SCAN's split-off energies were typically 5% under the measured ones (in Carrier and Wei, arXiv:cond-mat/0403409), while its gaps are usually too narrow, and its spin splittings have had only one test against measurement (Sakano et al., arXiv:1205.3005)."}, "notes": ["The bands, and so the gap, were made self-consistent with spin–orbit coupling, with no atom moved.", "The crystal has an inversion, which with time reversal keeps every level twofold, so no band's spins are split.", "The remaining notes are on the crystal's structure and ground state.", "The gap of a halide in r²SCAN+rVV10 is typically 25 to 35% too narrow, by our tests.", "With spin–orbit coupling a gap in r²SCAN+rVV10 is usually too narrow, so it needn't be nearer the real one than the gap without."], "structure": {"cell": {"a": 7.662, "c": 9.451}, "sites": [["Cs", "1a", 0, 0, 0], ["Cs", "2d", "1/3", "2/3", 0.3359], ["Sb", "2d", "1/3", "2/3", 0.7989], ["Br", "3e", 0.5, 0, 0], ["Cl", "6i", 0.1743, 0.8257, 0.6553]], "relaxed_in": "r²SCAN+rVV10", "starting_structure": "a calculated one, made by putting other elements into a structure from the Materials Project or the Crystallography Open Database and relaxing it with the learned potential PET-OMat"}, "values": {"r²SCAN_gap_without_the_coupling_eV": 2.27, "r²SCAN_gap_with_the_coupling_eV": 2.01, "valence_top_at": "Γ", "conduction_bottom_at": "A", "valence_spin_splitting_meV": 0, "valence_spin_splitting_coefficient_α_eV_Å": 0, "conduction_spin_splitting_meV": 0, "conduction_spin_splitting_coefficient_α_eV_Å": 0}, "ground_state": {"method": "r²SCAN+rVV10", "program": "dft", "energy_above_hull_meV_per_atom": 13, "magnetic_order": "none"}, "notes_on_the_results": {"notes": ["Without the coupling, neither edge is a threefold level that lies clear of the other bands, so no split-off energy is given."]}, "run_times": {"this_property": ["r²SCAN single point, 2 runs (14 atoms): 12 s (18 k-points) and 23 s (100 k-points) on 4 vCPUs (Intel Xeon).", "r²SCAN single point with band energies, 2 runs (14 atoms, 18 k-points): 17 s (bands at 15 k-points) and 30 s (bands at 24 k-points) on 4 vCPUs (Intel Xeon).", "r²SCAN+SOC single point with band energies (14 atoms, 18 k-points, with a search for the band edges over many further k-points): 19 s on 16 vCPUs (Intel Xeon).", "Together these used 11 vCPU-minutes."]}}